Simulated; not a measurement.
{"formula": "Ac2ScCrO6", "space_group": "P2_1/c", "property": "electric field gradients and quadrupole couplings", "method": {"name": "r²SCAN+U (U = 1 eV on Cr)", "program": "dft", "known_error": "In our tests on 74 crystals, none a known magnet or with a U, 83 quadrupole couplings lay typically 10% from the measured ones, but small ones can be far off, and in four salts with nearly degenerate d orbitals Fe's Mössbauer splittings were mostly 1.6 to 3 times too large."}, "notes": ["The gradients are for atoms at rest. Vzz is the tensor's principal value of largest size. A coupling is the size of eQVzz/h, for the isotope's tabulated quadrupole moment Q (Stone, IAEA, INDC(NDS)-0833, 2021). A site's number counts its element's sites in the structure's order.", "We haven't compared a gradient at Ac with measurement, so the known error doesn't cover it.", "The gradients are those of the magnetic state, whose order, uneven filling of the orbitals or slight distortion can give a site a gradient or an asymmetry that the structure's symmetry forbids. Where it makes a site's atoms differ, the largest is given. An NQR line leaves out the hyperfine field of that order, which would split it.", "The values leave out spin–orbit coupling.", "The remaining notes are on the crystal's structure and ground state.", "In our tests on oxides, the gap in r²SCAN with a U missed measured ones by 0.5 eV on average, and was about as often too wide as too narrow.", "r²SCAN+U can choose the wrong magnetic order, or give one to a crystal that really has none."], "caution": "Some of these results are doubtful; see the notes after them.", "structure": {"cell": {"a": 5.724, "b": 5.676, "c": 9.85, "beta": 125.38}, "sites": [["Sc", "2a", 0, 0, 0], ["Cr", "2d", 0.5, 0, 0.5], ["Ac", "4e", 0.2546, 0.0102, 0.7507], ["O", "4e", 0.194, 0.0048, 0.2555], ["O", "4e", 0.2758, 0.7319, 0.033], ["O", "4e", 0.3017, 0.2415, 0.0328]], "relaxed_in": "r²SCAN+U (U = 1 eV on Cr)", "starting_structure": "a calculated one from the Alexandria database"}, "values": {"sites": {"Sc": {"Vzz_1e21_V_per_m2": -0.5, "asymmetry": 0.74, "Vzz_axis": "at 45° to its shortest bond (to O)", "isotope": "45Sc", "quadrupole_coupling_size_MHz": 2.67, "highest_NQR_line_MHz": 0.538}, "Cr": {"Vzz_1e21_V_per_m2": -0.25, "asymmetry": 0.11, "isotope": "53Cr", "quadrupole_coupling_size_MHz": 0.902, "highest_NQR_line_MHz": 0.452}, "Ac": {"Vzz_1e21_V_per_m2": -17.0, "asymmetry": 0.31}, "O1": {"Vzz_1e21_V_per_m2": 2.02, "asymmetry": 0.88, "isotope": "17O", "quadrupole_coupling_size_MHz": 1.25, "highest_NQR_line_MHz": 0.338}, "O2": {"Vzz_1e21_V_per_m2": 1.82, "asymmetry": 0.49, "isotope": "17O", "quadrupole_coupling_size_MHz": 1.13, "highest_NQR_line_MHz": 0.324}, "O3": {"Vzz_1e21_V_per_m2": 1.8, "asymmetry": 0.46, "isotope": "17O", "quadrupole_coupling_size_MHz": 1.11, "highest_NQR_line_MHz": 0.321}}}, "ground_state": {"method": "r²SCAN+U", "program": "dft", "energy_above_hull_meV_per_atom": 0, "magnetic_order": "antiferromagnetic"}, "notes_on_the_results": {"notes": ["Where the asymmetry is near 1, Vzz's sign and axis say little."]}, "run_times": {"this_property": ["r²SCAN+U single point with electric field gradients (40 atoms, 96 k-points, spin-polarised): 3.0 min on 16 vCPUs (Intel Xeon)."]}}